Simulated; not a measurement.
{"formula": "Rb2PaNpTe4", "space_group": "P2/m", "property": "orbital make-up of the electronic states", "method": {"name": "r²SCAN+rVV10, with Löwdin's projections of the states", "program": "our DFT code", "known_error": "In our tests on 61 crystals, our DFT code and VASP agreed within 0.05 eV on a centre and 1 point on a share nine times in ten, but another choice of orbitals often changes a share by 10 to 60% of itself, and typically moves a centre by 0.1 eV, or by 0.3 for an early metal's d and 0.7 for a metal's p."}, "notes": ["Our DFT code projects the states on free atoms' orbitals, made orthogonal by Löwdin's method, and our own script averages over energy, so counts and shares are approximate.", "A shell's centre is the mean energy of the middle 80% of its filled states, over all its element's atoms, and its marks are the means around their 10% and 90% points. Its count includes its share of the bonds, so a formally empty shell has one too.", "Energies are from the Fermi level, and states are counted down to −12 eV, or −17 for Rb 4p, Pa 6d, Np 6d, Te 5s and Te 5p. A shell may have gaps between its marks, so its centre is a mean and needn't be a level. Weight in a distant band can pull a mark far out, and the centre too.", "In reality the 5f states of Pa and Np are much changed by spin–orbit coupling and by correlation, which are left out, so their figures are only a rough guide.", "Densities of states are of both spins, and are converged to about 5%, except beside narrow peaks and in dips. Those at the Fermi level are averaged over about 0.1 eV, so beside a steep edge they take in its tail.", "The empty d shell of Rb isn't projected on, though those of Ca, Sr and Ba are. So the other atoms' figures take in part of that weight, and can read up to about a fifth higher than they would beside one of those three.", "The rest of the states lies in shells that aren't named, such as most elements' outer s, or in no orbital, as between the atoms. Most metals' empty p shells aren't projected on, so their neighbours' counts and shares take in part of that weight.", "The d shells of Pa and Np are wide enough to take in part of the neighbours' states, so their weight in the filled states and at the Fermi level can be too high.", "These states are calculated without spin–orbit coupling, which would split Rb 4p and Te 5p.", "The remaining notes are on the crystal's structure and ground state.", "Few compounds of Pa have been made, so a missing competing phase is likelier than usual.", "A partly filled 5f shell has several states in r²SCAN, and a calculation can end in one that is up to 0.1 eV per atom above the lowest, with another gap and another ranking of the magnetic orders. In our tests, r²SCAN's volumes for metals with moments on uranium, plutonium or americium ran from 6% too small to 15% too large.", "The ground state's moments on protactinium and neptunium are the spins alone, without the orbital moments that spin–orbit coupling brings. The real moments on protactinium and neptunium, and their order, may be quite different, and in many such metals they vanish.", "DFT can miss strong correlation in the 5f bands of protactinium and neptunium, so the real states at the Fermi level may be quite different.", "r²SCAN+rVV10 can give a metal moments that are too large, or that the real one lacks, and can choose the wrong order."], "caution": "The crystal's structure or ground state is in some doubt; see the notes after the results.", "values": {"filled_shells": {"Rb 4p": {"electrons_per_atom": 6.0, "centre_eV": -12.67, "lower_mark_eV": -12.9, "upper_mark_eV": -12.2}, "Pa 6d": {"electrons_per_atom": 2.4, "centre_eV": null, "lower_mark_eV": null, "upper_mark_eV": -1.1}, "Pa 5f": {"electrons_per_atom": 1.9, "centre_eV": -0.75, "lower_mark_eV": -2.9, "upper_mark_eV": -0.1}, "Np 6d": {"electrons_per_atom": 2.0, "centre_eV": null, "lower_mark_eV": null, "upper_mark_eV": -1.4}, "Np 5f": {"electrons_per_atom": 4.2, "centre_eV": -1.52, "lower_mark_eV": -2.4, "upper_mark_eV": -1.3}, "Te 5s": {"electrons_per_atom": 1.7, "centre_eV": -11.53, "lower_mark_eV": -12.3, "upper_mark_eV": -11.0}, "Te 5p": {"electrons_per_atom": 4.6, "centre_eV": -3.21, "lower_mark_eV": -4.3, "upper_mark_eV": -2.4}}, "states_at_the_fermi_level_per_eV_per_atom": 0.27, "mean_states_per_eV_per_atom_in_ranges_from_the_fermi_level": {"−1.5 to 0 eV": 0.42, "−0.3 to 0 eV": 0.56, "0 to 0.3 eV": 0.29, "0 to 1.5 eV": 1.35}, "shares_at_the_fermi_level_percent": {"Pa 5f": 46, "Pa 6d": 19, "Np 6d": 15, "Np 5f": 8, "Te 5p": 7, "Te 5s": 1, "the rest": 6}, "states_at_the_fermi_level_per_eV_per_atom_of_its_element": {"Pa 6d": 0.4, "Pa 5f": 0.99, "Np 6d": 0.32, "Np 5f": 0.17, "Te 5s": 0.003, "Te 5p": 0.037}}, "structure": {"cell": {"a": 7.918, "b": 4.495, "c": 8.909, "beta": 106.61}, "sites": [["Rb", "1a", 0, 0, 0], ["Rb", "1e", 0.5, 0.5, 0], ["Pa", "1f", 0, 0.5, 0.5], ["Np", "1g", 0.5, 0, 0.5], ["Te", "2m", 0.235, 0, 0.7083], ["Te", "2n", 0.2605, 0.5, 0.2915]], "relaxed_in": "r²SCAN+rVV10", "starting_structure": "a calculated one from the Alexandria database"}, "ground_state": {"method": "r²SCAN+rVV10", "program": "our DFT code", "energy_above_hull_meV_per_atom": 10, "magnetic_order": "ferromagnetic", "kind_of_order_is_decided_in_this_method": false}, "notes_on_the_results": {"notes": ["Part of Pa 6d lies far down, among the s bands, which pull its lower mark down to −10.6 eV, and can pull its centre too, which comes out at −3.99 eV, so neither is given as a value.", "Part of Np 6d lies far down, among the s bands, which pull its lower mark down to −10.8 eV, and can pull its centre too, which comes out at −4.01 eV, so neither is given as a value.", "Within 1.5 eV of the Fermi level the density of states, per eV and atom and averaged over about 0.1 eV, is highest (2.90) at +1.45 eV. Unaveraged, it is under 0.002, as in a gap or a very light band, from about −1.07 to −0.37 eV.", "The remaining notes are on the crystal's structure and ground state.", "The magnetic order is undecided, since the lowest states are too close to rank with confidence.", "Spin–orbit coupling takes the ground state's density of states at the Fermi level from 0.27 to 0.10 per eV per atom."]}, "run_times": {"this_property": ["Our DFT code, r²SCAN+rVV10 single point with density of states (8 atoms, 160 k-points, 1,080-point k-mesh for the density of states, spin-polarised): 3.9 min on 16 vCPUs (Intel Xeon)."]}}